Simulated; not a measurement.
{"formula": "YScRu", "space_group": "I4mm", "property": "electric field gradients and quadrupole couplings", "method": {"name": "r²SCAN", "program": "dft", "known_error": "In our tests on 74 crystals, 83 quadrupole couplings of various elements lay typically 10% from the measured ones, and within 25% four times in five, though small ones can be far off."}, "notes": ["The gradients are for atoms at rest. Vzz is the tensor's principal value of largest size. A coupling is the size of eQVzz/h, for the isotope's tabulated quadrupole moment Q (Stone, IAEA, INDC(NDS)-0833, 2021)."], "caution": "Some of these results are doubtful; see the notes after them.", "values": {"sites": {"Y": {"Vzz_1e21_V_per_m2": -2.77, "asymmetry": 0.0}, "Sc": {"Vzz_1e21_V_per_m2": 1.25, "asymmetry": 0.0, "Vzz_axis": "along c", "isotope": "45Sc", "quadrupole_coupling_size_MHz": 6.64, "highest_NQR_line_MHz": 1.42}, "Ru": {"Vzz_1e21_V_per_m2": 6.44, "asymmetry": 0.0, "isotope": "101Ru", "quadrupole_coupling_size_MHz": 71.6, "highest_NQR_line_MHz": 21.5}}}, "structure": {"cell": {"a": 3.312, "c": 12.3}, "sites": [["Y", "2a", 0, 0, 0], ["Sc", "2a", 0, 0, 0.2573], ["Ru", "2a", 0, 0, 0.6419]], "relaxed_in": "r²SCAN", "starting_structure": "a calculated one from the Alexandria database"}, "ground_state": {"method": "r²SCAN", "program": "dft", "energy_above_hull_meV_per_atom": 51, "magnetic_order": "none"}, "notes_on_the_results": {"notes": ["At Y and Ru, a coarser mesh of k-points may change the gradient by up to a quarter, or by 0.04 × 10²¹ V/m² where it is small.", "The remaining notes are on the crystal's structure and ground state.", "Another structure of this formula, one from Alexandria in space group P-62m, lies 8 meV per atom below the crystal."]}, "run_times": {"this_property": ["r²SCAN single point with electric field gradients (3 atoms, 15,552 k-points): 11 s on 16 vCPUs (AMD EPYC).", "r²SCAN single point with electric field gradients (3 atoms, 6,561 k-points): 44 s on 4 vCPUs (Intel Xeon).", "Together these used 5.9 vCPU-minutes."]}}